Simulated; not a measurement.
{"formula": "Mo3MnB4", "space_group": "Pm", "property": "altermagnetism and spin splitting", "method": {"name": "r²SCAN", "program": "dft", "known_error": "Its classing of a given order agreed with a second analysis for all 137 antiferromagnets in our tests, so it is as sure as the calculated order and structure."}, "notes": ["The remaining notes are on the crystal's structure and ground state.", "r²SCAN can give a metal moments that are too large, or that the real one lacks, and can choose the wrong order."], "caution": "The crystal's structure or ground state is in some doubt; see the notes after the results.", "values": {"is_altermagnet": false, "largest_spin_moment_within_a_sphere_μB": 2.91}, "structure": {"cell": {"a": 4.444, "b": 3.046, "c": 6.332, "beta": 110.67}, "sites": [["Mo", "1a", 0, 0, 0], ["Mo", "1a", -0.0019, 0, 0.4956], ["Mo", "1b", 0.4239, 0.5, 0.8531], ["Mn", "1b", 0.4232, 0.5, 0.3526], ["B", "1a", 0.5832, 0, 0.1479], ["B", "1a", 0.5854, 0, 0.6385], ["B", "1b", 0.8266, 0.5, 0.2072], ["B", "1b", 0.8291, 0.5, 0.7019]], "relaxed_in": "r²SCAN", "starting_structure": "a calculated one from the Materials Project"}, "ground_state": {"method": "r²SCAN", "program": "dft", "energy_above_hull_meV_per_atom": 31, "magnetic_order": "antiferromagnetic"}, "notes_on_the_results": {"notes": ["In the calculated order, spins are opposed in all of the Mn–Mn pairs at 3.05 Å. The real crystal's pattern can be another.", "It isn't an altermagnet, since a translation takes one spin's atoms to the other's, which makes the two spins' bands the same at every k-point. None of the orders that were searched is one.", "The remaining notes are on the crystal's structure and ground state.", "Another structure of this formula, one built by analogy with a form of W₃MnB₄, in space group Pmm2, lies 20 meV per atom below the crystal."]}}